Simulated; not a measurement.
{"formula": "ErV2Al20", "space_group": "Fd-3m", "property": "shifts of the vibrations at Γ with pressure", "method": {"name": "harmonic modes at Γ, from force constants by perturbation theory in r²SCAN, in cells with 2% less and more volume, with the shape and atoms relaxed", "program": "Our DFT code, with our own scripts for the modes and their slopes", "known_error": "In our only test on a metal, Sb, the slope was nearly twice the measured one, while in 14 insulators without moments, half of 62 measured slopes, all under 10 cm⁻¹ per GPa, were met within 0.4."}, "notes": ["A Grüneisen parameter is −d ln ν/d ln V, and a slope is that times the frequency over the bulk modulus, both at zero pressure and 0 K.", "In our tests, two codes' Grüneisen parameters differed by up to 0.15 for lines above 170 cm⁻¹, and mostly by up to 0.4 for those from 90 to 150, and none under 90 was compared. For a line near 90 cm⁻¹ that pressure softens fast, they were −5.9 and −4.4.", "In our tests on 20 non-magnetic metals in r²SCAN, 1.5 times the k-points along each axis changed the highest line's Grüneisen parameter by 3% or less in 18, and by 10 and 14% in the other two.", "The k-points can move a metal's low modes far: in our tests a denser mesh raised one by half in one metal, and made a large imaginary one real in another.", "Our tests of these vibrations against measurement had no crystal with a partly filled 4f shell in the core.", "The remaining notes are on the crystal's structure and ground state.", "Er is calculated as trivalent, with its 4f electrons held in the core, so their moment and levels are left out. Its PAW file is pslibrary's, regenerated with an added f projector that was set by agreement with VASP."], "caution": "Some of these results are doubtful; see the notes after them.", "values": {"highest_mode_slope_cm-1_per_GPa": 6.8, "highest_mode_gruneisen_parameter": 1.55, "least_gruneisen_parameter_of_modes_from_50_cm-1": 0.3, "modes": [{"frequency_cm-1": 83, "symmetry": "T2g", "allowed_in": "Raman", "gruneisen_parameter": 3.0, "slope_cm-1_per_GPa": 2.4, "kinetic_energy_and_motion": "Er 97%"}, {"frequency_cm-1": 85, "symmetry": "T1u", "allowed_in": "infrared", "gruneisen_parameter": 3.2, "slope_cm-1_per_GPa": 2.6, "kinetic_energy_and_motion": "Er 73%, Al 21%"}, {"frequency_cm-1": 96, "symmetry": "A2g", "allowed_in": "neither Raman nor infrared", "gruneisen_parameter": 0.3, "slope_cm-1_per_GPa": 0.3, "kinetic_energy_and_motion": "Al 100%"}, {"frequency_cm-1": 99, "symmetry": "T2u", "allowed_in": "neither Raman nor infrared", "gruneisen_parameter": 1.9, "slope_cm-1_per_GPa": 1.8, "kinetic_energy_and_motion": "Al 96%"}, {"frequency_cm-1": 122, "symmetry": "Eu", "allowed_in": "neither Raman nor infrared", "gruneisen_parameter": 3.5, "slope_cm-1_per_GPa": 4.2, "kinetic_energy_and_motion": "Al 100%"}, {"frequency_cm-1": 128, "symmetry": "T1g", "allowed_in": "neither Raman nor infrared", "gruneisen_parameter": 1.5, "slope_cm-1_per_GPa": 1.9, "kinetic_energy_and_motion": "Al 100%"}, {"frequency_cm-1": 129, "symmetry": "T2u", "allowed_in": "neither Raman nor infrared", "gruneisen_parameter": 2.9, "slope_cm-1_per_GPa": 3.6, "kinetic_energy_and_motion": "Al 99%"}, {"frequency_cm-1": 137, "symmetry": "T1u", "allowed_in": "infrared", "gruneisen_parameter": 3.1, "slope_cm-1_per_GPa": 4.2, "kinetic_energy_and_motion": "Al 94%"}, {"frequency_cm-1": 159, "symmetry": "Eg", "allowed_in": "Raman", "gruneisen_parameter": 1.8, "slope_cm-1_per_GPa": 2.7, "kinetic_energy_and_motion": "Al 100%"}, {"frequency_cm-1": 162, "symmetry": "Eu", "allowed_in": "neither Raman nor infrared", "gruneisen_parameter": 1.5, "slope_cm-1_per_GPa": 2.3, "kinetic_energy_and_motion": "Al 95%"}, {"frequency_cm-1": 165, "symmetry": "T2u", "allowed_in": "neither Raman nor infrared", "gruneisen_parameter": 1.5, "slope_cm-1_per_GPa": 2.4, "kinetic_energy_and_motion": "Al 95%"}, {"frequency_cm-1": 172, "symmetry": "T1g", "allowed_in": "neither Raman nor infrared", "gruneisen_parameter": 1.5, "slope_cm-1_per_GPa": 2.5, "kinetic_energy_and_motion": "Al 100%"}, {"frequency_cm-1": 172, "symmetry": "T2g", "allowed_in": "Raman", "gruneisen_parameter": 1.52, "slope_cm-1_per_GPa": 2.6, "kinetic_energy_and_motion": "Al 99%"}, {"frequency_cm-1": 180, "symmetry": "T1g", "allowed_in": "neither Raman nor infrared", "gruneisen_parameter": 1.46, "slope_cm-1_per_GPa": 2.6, "kinetic_energy_and_motion": "Al 100%"}, {"frequency_cm-1": 180, "symmetry": "T1u", "allowed_in": "infrared", "gruneisen_parameter": 1.91, "slope_cm-1_per_GPa": 3.4, "kinetic_energy_and_motion": "Al 96%"}, {"frequency_cm-1": 187, "symmetry": "A1u", "allowed_in": "neither Raman nor infrared", "gruneisen_parameter": 1.9, "slope_cm-1_per_GPa": 3.5, "kinetic_energy_and_motion": "Al 100%"}, {"frequency_cm-1": 198, "symmetry": "T2g", "allowed_in": "Raman", "gruneisen_parameter": 1.66, "slope_cm-1_per_GPa": 3.2, "kinetic_energy_and_motion": "Al 99%"}, {"frequency_cm-1": 201, "symmetry": "T2u", "allowed_in": "neither Raman nor infrared", "gruneisen_parameter": 1.68, "slope_cm-1_per_GPa": 3.3, "kinetic_energy_and_motion": "Al 96%"}, {"frequency_cm-1": 203, "symmetry": "Eu", "allowed_in": "neither Raman nor infrared", "gruneisen_parameter": 1.8, "slope_cm-1_per_GPa": 3.6, "kinetic_energy_and_motion": "Al 84%, V 16%"}, {"frequency_cm-1": 214, "symmetry": "Eg", "allowed_in": "Raman", "gruneisen_parameter": 1.64, "slope_cm-1_per_GPa": 3.4, "kinetic_energy_and_motion": "Al 100%"}, {"frequency_cm-1": 217, "symmetry": "T1u", "allowed_in": "infrared", "gruneisen_parameter": 1.83, "slope_cm-1_per_GPa": 3.9, "kinetic_energy_and_motion": "Al 92%"}, {"frequency_cm-1": 231, "symmetry": "T2g", "allowed_in": "Raman", "gruneisen_parameter": 1.86, "slope_cm-1_per_GPa": 4.2, "kinetic_energy_and_motion": "Al 99%"}, {"frequency_cm-1": 231, "symmetry": "A2u", "allowed_in": "neither Raman nor infrared", "gruneisen_parameter": 1.7, "slope_cm-1_per_GPa": 3.9, "kinetic_energy_and_motion": "Al 100%"}, {"frequency_cm-1": 232, "symmetry": "T2u", "allowed_in": "neither Raman nor infrared", "gruneisen_parameter": 1.48, "slope_cm-1_per_GPa": 3.4, "kinetic_energy_and_motion": "V 64%, Al 36%"}, {"frequency_cm-1": 234, "symmetry": "T1u", "allowed_in": "infrared", "gruneisen_parameter": 1.63, "slope_cm-1_per_GPa": 3.8, "kinetic_energy_and_motion": "Al 92%"}, {"frequency_cm-1": 248, "symmetry": "T1u", "allowed_in": "infrared", "gruneisen_parameter": 1.64, "slope_cm-1_per_GPa": 4.0, "kinetic_energy_and_motion": "Al 90%"}, {"frequency_cm-1": 251, "symmetry": "T1g", "allowed_in": "neither Raman nor infrared", "gruneisen_parameter": 1.67, "slope_cm-1_per_GPa": 4.1, "kinetic_energy_and_motion": "Al 100%"}, {"frequency_cm-1": 252, "symmetry": "Eu", "allowed_in": "neither Raman nor infrared", "gruneisen_parameter": 1.61, "slope_cm-1_per_GPa": 4.0, "kinetic_energy_and_motion": "V 66%, Al 34%"}, {"frequency_cm-1": 258, "symmetry": "T1g", "allowed_in": "neither Raman nor infrared", "gruneisen_parameter": 1.59, "slope_cm-1_per_GPa": 4.0, "kinetic_energy_and_motion": "Al 100%"}, {"frequency_cm-1": 258, "symmetry": "T2u", "allowed_in": "neither Raman nor infrared", "gruneisen_parameter": 1.57, "slope_cm-1_per_GPa": 4.0, "kinetic_energy_and_motion": "Al 99%"}, {"frequency_cm-1": 259, "symmetry": "T2g", "allowed_in": "Raman", "gruneisen_parameter": 1.72, "slope_cm-1_per_GPa": 4.4, "kinetic_energy_and_motion": "Al 99%"}, {"frequency_cm-1": 261, "symmetry": "T1u", "allowed_in": "infrared", "gruneisen_parameter": 1.55, "slope_cm-1_per_GPa": 4.0, "kinetic_energy_and_motion": "V 69%, Al 31%"}, {"frequency_cm-1": 270, "symmetry": "A2u", "allowed_in": "neither Raman nor infrared", "gruneisen_parameter": 1.89, "slope_cm-1_per_GPa": 5.0, "kinetic_energy_and_motion": "Al 100%"}, {"frequency_cm-1": 271, "symmetry": "T1u", "allowed_in": "infrared", "gruneisen_parameter": 1.51, "slope_cm-1_per_GPa": 4.0, "kinetic_energy_and_motion": "Al 77%, V 23%"}, {"frequency_cm-1": 271, "symmetry": "A1g", "allowed_in": "Raman", "gruneisen_parameter": 2.09, "slope_cm-1_per_GPa": 5.6, "kinetic_energy_and_motion": "Al 100%"}, {"frequency_cm-1": 288, "symmetry": "A2u", "allowed_in": "neither Raman nor infrared", "gruneisen_parameter": 1.87, "slope_cm-1_per_GPa": 5.3, "kinetic_energy_and_motion": "Al 77%, V 23%"}, {"frequency_cm-1": 289, "symmetry": "T2u", "allowed_in": "neither Raman nor infrared", "gruneisen_parameter": 1.71, "slope_cm-1_per_GPa": 4.8, "kinetic_energy_and_motion": "Al 98%"}, {"frequency_cm-1": 292, "symmetry": "Eg", "allowed_in": "Raman", "gruneisen_parameter": 1.67, "slope_cm-1_per_GPa": 4.8, "kinetic_energy_and_motion": "Al 100%"}, {"frequency_cm-1": 298, "symmetry": "T1u", "allowed_in": "infrared", "gruneisen_parameter": 1.62, "slope_cm-1_per_GPa": 4.7, "kinetic_energy_and_motion": "Al 96%"}, {"frequency_cm-1": 311, "symmetry": "Eu", "allowed_in": "neither Raman nor infrared", "gruneisen_parameter": 1.72, "slope_cm-1_per_GPa": 5.2, "kinetic_energy_and_motion": "Al 88%"}, {"frequency_cm-1": 313, "symmetry": "T2g", "allowed_in": "Raman", "gruneisen_parameter": 1.6, "slope_cm-1_per_GPa": 4.9, "kinetic_energy_and_motion": "Al 100%"}, {"frequency_cm-1": 314, "symmetry": "A2u", "allowed_in": "neither Raman nor infrared", "gruneisen_parameter": 1.62, "slope_cm-1_per_GPa": 5.0, "kinetic_energy_and_motion": "V 77%, Al 23%"}, {"frequency_cm-1": 320, "symmetry": "A1g", "allowed_in": "Raman", "gruneisen_parameter": 1.95, "slope_cm-1_per_GPa": 6.1, "kinetic_energy_and_motion": "Al 100%"}, {"frequency_cm-1": 324, "symmetry": "Eu", "allowed_in": "neither Raman nor infrared", "gruneisen_parameter": 1.67, "slope_cm-1_per_GPa": 5.3, "kinetic_energy_and_motion": "Al 99%"}, {"frequency_cm-1": 324, "symmetry": "T2g", "allowed_in": "Raman", "gruneisen_parameter": 1.82, "slope_cm-1_per_GPa": 5.8, "kinetic_energy_and_motion": "Al 100%"}, {"frequency_cm-1": 333, "symmetry": "T1u", "allowed_in": "infrared", "gruneisen_parameter": 1.63, "slope_cm-1_per_GPa": 5.3, "kinetic_energy_and_motion": "Al 77%, V 23%"}, {"frequency_cm-1": 340, "symmetry": "Eg", "allowed_in": "Raman", "gruneisen_parameter": 1.77, "slope_cm-1_per_GPa": 5.9, "kinetic_energy_and_motion": "Al 100%"}, {"frequency_cm-1": 341, "symmetry": "T2g", "allowed_in": "Raman", "gruneisen_parameter": 1.67, "slope_cm-1_per_GPa": 5.6, "kinetic_energy_and_motion": "Al 100%"}, {"frequency_cm-1": 368, "symmetry": "T1g", "allowed_in": "neither Raman nor infrared", "gruneisen_parameter": 1.39, "slope_cm-1_per_GPa": 5.0, "kinetic_energy_and_motion": "Al 100%"}, {"frequency_cm-1": 371, "symmetry": "T1u", "allowed_in": "infrared", "gruneisen_parameter": 1.7, "slope_cm-1_per_GPa": 6.2, "kinetic_energy_and_motion": "Al 98%"}, {"frequency_cm-1": 381, "symmetry": "A1g", "allowed_in": "Raman", "gruneisen_parameter": 1.89, "slope_cm-1_per_GPa": 7.1, "kinetic_energy_and_motion": "Al 100%"}, {"frequency_cm-1": 394, "symmetry": "A2u", "allowed_in": "neither Raman nor infrared", "gruneisen_parameter": 1.69, "slope_cm-1_per_GPa": 6.5, "kinetic_energy_and_motion": "Al 100%"}, {"frequency_cm-1": 400, "symmetry": "T2u", "allowed_in": "neither Raman nor infrared", "gruneisen_parameter": 1.49, "slope_cm-1_per_GPa": 5.9, "kinetic_energy_and_motion": "Al 82%, V 18%"}, {"frequency_cm-1": 416, "symmetry": "T2g", "allowed_in": "Raman", "gruneisen_parameter": 1.47, "slope_cm-1_per_GPa": 6.0, "kinetic_energy_and_motion": "Al 100%"}, {"frequency_cm-1": 443, "symmetry": "T1u", "allowed_in": "infrared", "gruneisen_parameter": 1.55, "slope_cm-1_per_GPa": 6.8, "kinetic_energy_and_motion": "Al 70%, V 30%"}], "bulk_modulus_GPa": 102}, "structure": {"origin_choice": 2, "cell": {"a": 14.377}, "sites": [["Er", "8a", 0.125, 0.125, 0.125], ["V", "16d", 0.5, 0.5, 0.5], ["Al", "16c", 0, 0, 0], ["Al", "48f", 0.4867, 0.125, 0.125], ["Al", "96g", 0.059, 0.059, 0.3253]], "relaxed_in": "r²SCAN", "starting_structure": "a measured one from the Crystallography Open Database"}, "ground_state": {"method": "r²SCAN", "program": "our DFT code", "energy_above_hull_meV_per_atom": 0, "magnetic_order_without_4f_moments": "none"}, "notes_on_the_results": {"notes": ["If it's really a metal, free electrons largely hide the infrared lines.", "A separate calculation of its harmonic spectrum, by frozen waves, found no imaginary mode at its own wavevectors."]}, "run_times": {"this_property": ["Our DFT code, r²SCAN relaxation in a fixed cell, 3 runs (46 atoms, 5×5×5 k-mesh, 3 steps): 25 to 36 s each on 16 vCPUs (Intel Xeon), summing to 89 s.", "Our DFT code, r²SCAN DFPT Γ-point phonons with their ground state, 3 runs (46 atoms, 5×5×5 k-mesh): 64 to 92 min each on 16 vCPUs (Intel Xeon), summing to 3.7 h.", "Together these used 59 vCPU-hours."]}}